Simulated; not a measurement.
{"formula": "Li2DyErS4", "space_group": "P2/m", "property": "Bader charges", "method": {"name": "r²SCAN, with Bader's analysis of the density", "program": "our DFT code", "known_error": "In our tests on ten compounds of lanthanides with 4f in the core, our DFT code's charge on the lanthanide was 0.03 to 0.08 e higher than VASP's, and no other element's differed by more."}, "notes": ["A Bader charge is not an oxidation state: in a salt it's usually smaller, and in an alloy it also counts how the atoms share the space.", "Our own script averages the atoms' charges, and gives any maximum of the density on a bond between two like atoms of a non-metal or metalloid to those atoms.", "The remaining notes are on the crystal's structure and ground state.", "Dy and Er are calculated as trivalent, with their 4f electrons held in the core, so those moments and levels are left out. Their PAW files are pslibrary's, regenerated with an added f projector that was set by agreement with VASP.", "The gap in r²SCAN is usually too narrow, but the 4f levels that are left out, above all Pr's and Tb's, can really lie inside a wide gap, and make the real one narrower still."], "values": {"mean_charges_e": {"Li": 0.91, "Dy": 1.95, "Er": 1.96, "S": -1.43}, "mean_basin_volumes_Å3": {"Li": 3.9, "Dy": 15.2, "Er": 14.5, "S": 30.9}}, "structure": {"cell": {"a": 6.558, "b": 3.884, "c": 6.727, "beta": 109.99}, "sites": [["Li", "1a", 0, 0, 0], ["Li", "1f", 0, 0.5, 0.5], ["Dy", "1e", 0.5, 0.5, 0], ["Er", "1g", 0.5, 0, 0.5], ["S", "2m", 0.2509, 0, 0.7482], ["S", "2n", 0.2519, 0.5, 0.2527]], "relaxed_in": "r²SCAN", "starting_structure": "a calculated one from the Alexandria database"}, "ground_state": {"method": "r²SCAN", "program": "our DFT code", "energy_above_hull_meV_per_atom": 0, "magnetic_order_without_4f_moments": "none"}, "run_times": {"this_property": ["Our DFT code, r²SCAN single point with Bader charges (8 atoms, 240 k-points): 15 s on 4 vCPUs (Intel Xeon)."]}}